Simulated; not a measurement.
{"formula": "Y2CoTiO6", "space_group": "P2_1/c", "property": "band gap", "method": {"name": "HSE06, without phonons or spin–orbit coupling", "program": "dft", "known_error": "In our tests on 44 magnetic insulators of 3d metals, HSE06 missed the measured gap, mostly an edge of absorption, by 0.7 eV on average, and was usually too wide."}, "notes": ["Whether the gap is direct is judged in the zone of the magnetic cell, which is twice as large as the crystal's primitive cell and folds its bands.", "Excitations within a partly filled d shell can absorb light far below this gap.", "The remaining notes are on the crystal's structure and ground state.", "r²SCAN+U can choose the wrong magnetic order, or give one to a crystal that really has none."], "values": {"band_gap_eV": 3.82, "gap_type": "indirect", "least_direct_gap_eV": 3.87, "sizes_of_the_largest_moments_within_atomic_spheres_μB": {"Co": 2.62}}, "structure": {"cell": {"a": 5.292, "b": 5.631, "c": 9.242, "beta": 124.21}, "sites": [["Y", "4e", 0.227, 0.0706, 0.7476], ["Co", "2a", 0, 0, 0], ["Ti", "2d", 0.5, 0, 0.5], ["O", "4e", 0.1445, 0.1858, 0.4445], ["O", "4e", 0.2549, 0.7065, 0.4353], ["O", "4e", 0.3766, 0.046, 0.2582]], "relaxed_in": "r²SCAN+U (U = 2.3 eV on Co and 1.4 eV on Ti)", "starting_structure": "a calculated one from the Alexandria database"}, "ground_state": {"method": "r²SCAN+U", "program": "dft", "energy_above_hull_meV_per_atom": 0, "band_gap_eV": 2.94, "magnetic_order": "antiferromagnetic"}, "run_times": {"this_property": ["HSE06 single point with band energies (40 atoms, 16 k-points, bands at 1 k-point, spin-polarised): 3.9 min on 16 vCPUs (AMD EPYC)."]}}